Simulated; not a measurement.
{"formula": "CaY2HfAs4", "space_group": "P2/m", "property": "relaxed structure and formation energy", "method": {"name": "r²SCAN", "program": "dft", "known_error": "On compounds other than oxides and halides in our tests, it missed measured formation enthalpies by 0.06 eV per atom and volumes by 1.6% on average. Its competing phases and elements may have used any of our builds. Put on one zero, their energies agreed within 0.13 meV per atom in nine of ten, but about one magnetic run in fifty ended in another state."}, "notes": ["A learned potential took the relaxation's first steps, and DFT finished it. No distortion of lower symmetry was looked for, except any that an order of spins or orbitals brings, so the crystal may be unstable against one.", "The values with spin–orbit coupling rest on a further run, with no atom moved. All the others leave it out.", "The hull is built from a list of measured and predicted phases of these elements, in the same method. Most of those were relaxed by a learned potential and then loosely by DFT, which in a few left the potential's cell as it was.", "In our tests the cohesive energies of 22 transition metals missed by 0.4 eV per atom on average, and a compound carries its elements' errors in proportion.", "The states at the Fermi level are averaged over about 0.1 eV.", "A label such as Y1 counts that element's sites, in the structure's order.", "Our list of phases has no other structure of this formula, so none was compared."], "values": {"formation_energy_eV_per_atom": -1.53, "energy_above_hull_meV_per_atom": 57, "cohesive_energy_eV_per_atom": 5.05, "band_gap_eV": 0.0, "states_at_fermi_level_per_eV_per_atom": 0.12, "unenhanced_sommerfeld_coefficient_mJ_per_K2_per_mol_of_atoms": 0.27, "density_g_per_cm3": 6.14, "volume_Å3_per_atom": 23.53, "magnetic_order": "none", "formation_energy_with_spin_orbit_eV_per_atom": -1.531, "band_gap_with_spin_orbit_eV": 0.0, "states_at_fermi_level_with_spin_orbit_per_eV_per_atom": 0.12, "dimensions_of_bonding": 3, "is_polar": false, "nearest_neighbours_Å": {"Hf–As": 2.76, "Y–As": 2.85, "Ca–As": 2.87}, "neighbours": {"Ca": "6 As (2 at 2.87 and 4 at 2.89 Å) [CaAs₆ octahedron, angles 86 to 94°]", "Y1": "6 As (4 at 2.95 and 2 at 2.96 Å) [YAs₆ octahedron, angles 86 to 94°]", "Y2": "6 As at 2.85 Å [YAs₆ octahedron, angles 87 to 93°]", "Hf": "6 As (2 at 2.76 and 4 at 2.79 Å) [HfAs₆ octahedron]", "As1": "2 Hf at 2.79 Å, 3 Y (1 at 2.85 and 2 at 2.95 Å) and 1 Ca at 2.87 Å", "As2": "1 Hf at 2.76 Å, 3 Y (2 at 2.85 and 1 at 2.96 Å) and 2 Ca at 2.89 Å"}, "lowest_mixture_of_other_formulas": [{"formula": "YAs", "space_group": "Fm-3m", "share_of_atoms": 0.5, "formation_energy_eV_per_atom": -1.816, "structure_is_from": "the Materials Project"}, {"formula": "CaHfAs2", "space_group": "R-3m", "share_of_atoms": 0.5, "formation_energy_eV_per_atom": -1.358, "structure_is_from": "Alexandria"}], "energy_above_that_mixture_meV_per_atom": 57}, "structure": {"cell": {"a": 6.976, "b": 4.045, "c": 7.057, "beta": 109.02}, "sites": [["Ca", "1a", 0, 0, 0], ["Y", "1e", 0.5, 0.5, 0], ["Y", "1g", 0.5, 0, 0.5], ["Hf", "1f", 0, 0.5, 0.5], ["As", "2m", 0.237, 0, 0.7352], ["As", "2n", 0.245, 0.5, 0.2622]], "relaxed_in": "r²SCAN", "before_relaxation": {"source": "a calculated one from the Alexandria database", "space_group": "P2/m", "cell": {"a": 6.99, "b": 4.054, "c": 7.079, "beta": 109.03}, "sites": [["Ca", "1a", 0, 0, 0], ["Y", "1e", 0.5, 0.5, 0], ["Y", "1g", 0.5, 0, 0.5], ["Hf", "1f", 0, 0.5, 0.5], ["As", "2m", 0.2368, 0, 0.7352], ["As", "2n", 0.2448, 0.5, 0.2617]]}}, "notes_on_the_results": {"notes": ["Through its 6 As, Ca shares edges with 2 Ca, 6 Y and 4 Hf, and corners with 6 Y. Through its 6 As, Y1 shares edges with 4 Ca, 6 Y and 2 Hf, and corners with 6 Hf. Through its 6 As, Y2 shares edges with 2 Ca, 6 Y and 4 Hf, and corners with 6 Ca. Through its 6 As, Hf shares edges with 4 Ca, 6 Y and 2 Hf, and corners with 6 Y.", "The formation energy is relative to fcc Ca, hcp Y (ferromagnetic in r²SCAN, unlike the real metal; the moments lower that metal by about 40 meV per Y atom), hcp Hf and black As (not its usual form).", "No lower state came from starting with parallel spins.", "Its electrons could fill whole bands, but these overlap the next by at least 0.81 eV."]}, "run_times": {"relaxation_and_ground_state": ["The learned potential PET-MAD, first guess at the structure, which DFT may not use (8 atoms): 16 s on 4 vCPUs (AMD EPYC).", "r²SCAN single point, 4 runs (8 atoms): from 13 s (168 k-points, light settings) to 23 s (168 k-points, spin-polarised, light settings) on 4 vCPUs (AMD EPYC), summing to 71 s.", "r²SCAN single point (8 atoms, 432 k-points): 10 s on 16 vCPUs (AMD EPYC).", "r²SCAN relaxation (8 atoms, 224 k-points, 4 steps): 11 s on 16 vCPUs (AMD EPYC).", "r²SCAN single point with band energies (8 atoms, 240 k-points, bands at 298 k-points): 12 s on 16 vCPUs (AMD EPYC).", "r²SCAN single point with density of states (8 atoms, 96 k-points, 768-point k-mesh for the density of states): 9 s on 16 vCPUs (AMD EPYC).", "r²SCAN+SOC single point with density of states (8 atoms, 96 k-points, 768-point k-mesh for the density of states): 37 s on 16 vCPUs (AMD EPYC).", "Together these used 27 vCPU-minutes."]}}